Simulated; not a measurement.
{"formula": "SrCO3", "space_group": "R-3c", "property": "spin–orbit splittings at the band edges", "method": {"name": "r²SCAN with spin–orbit coupling", "program": "dft", "known_error": "In our tests on 11 semiconductors with no atom heavier than tellurium, r²SCAN's split-off energies were typically 5% under the measured ones (in Carrier and Wei, arXiv:cond-mat/0403409), while its gaps are usually too narrow, and its spin splittings have had only one test against measurement (Sakano et al., arXiv:1205.3005)."}, "notes": ["The bands, and so the gap, were made self-consistent with spin–orbit coupling, with no atom moved.", "The crystal has an inversion, which with time reversal keeps every level twofold, so no band's spins are split.", "Coordinates of k are in the reciprocal axes of the conventional cell.", "The remaining notes are on the crystal's structure and ground state.", "The gap in r²SCAN is typically 20 to 30% too narrow, by our tests."], "values": {"r²SCAN_gap_without_the_coupling_eV": 5.34, "r²SCAN_gap_with_the_coupling_eV": 5.34, "valence_top_at": "zone-boundary point k = (0, 0.5, 1)", "conduction_bottom_at": "Γ", "valence_spin_splitting_meV": 0, "valence_spin_splitting_coefficient_α_eV_Å": 0, "conduction_spin_splitting_meV": 0, "conduction_spin_splitting_coefficient_α_eV_Å": 0}, "structure": {"cell": {"a": 5.205, "c": 18.419}, "sites": [["Sr", "6b", 0, 0, 0], ["C", "6a", 0, 0, 0.25], ["O", "18e", 0.2473, 0, 0.25]], "relaxed_in": "r²SCAN", "starting_structure": "a calculated one from the Materials Project"}, "ground_state": {"method": "r²SCAN", "program": "dft", "energy_above_hull_meV_per_atom": 53, "magnetic_order": "none"}, "notes_on_the_results": {"notes": ["Without the coupling, neither edge is a threefold level that lies clear of the other bands, so no split-off energy is given.", "The remaining notes are on the crystal's structure and ground state.", "The crystal lies 53 meV per atom above another structure of this formula, a measured one (COD 9008198) in space group Pnma."]}, "run_times": {"this_property": ["r²SCAN+SOC single point with band energies (10 atoms, 108 k-points, with a search for the band edges over many further k-points): 10 s on 16 vCPUs (Intel Xeon)."]}}